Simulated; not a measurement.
{"formula": "Cs2Mg2Te2Se", "space_group": "C2/m", "property": "relaxed structure and formation energy", "method": {"name": "r²SCAN+rVV10", "program": "dft"}, "notes": ["A learned potential took the relaxation's first steps, and DFT finished it. No distortion of lower symmetry was looked for, except any that an order of spins or orbitals brings, so the crystal may be unstable against one.", "The values with spin–orbit coupling rest on a further run, with no atom moved. All the others leave it out.", "The hull is built from a list of measured and predicted phases of these elements, in the same method. Most of those were relaxed by a learned potential and then loosely by DFT, which in a few left the potential's cell as it was.", "The formation energy is relative to bcc Cs, hcp Mg, trigonal Te and trigonal Se.", "Our list of phases has no other structure of this formula, so none was compared.", "The gap in r²SCAN+rVV10 is typically 20 to 30% too narrow, by our tests."], "values": {"formation_energy_eV_per_atom": -1.33, "energy_above_hull_meV_per_atom": 18, "cohesive_energy_eV_per_atom": 3.17, "band_gap_eV": 2.87, "gap_is_direct": true, "least_direct_gap_eV": 2.87, "density_g_per_cm3": 4.13, "volume_Å3_per_atom": 37.23, "magnetic_order": "none", "formation_energy_with_spin_orbit_eV_per_atom": -1.325, "band_gap_with_spin_orbit_eV": 2.78, "least_direct_gap_with_spin_orbit_eV": 2.78, "dimensions_of_bonding": 3, "is_polar": false, "nearest_neighbours_Å": {"Mg–Se": 2.48, "Mg–Te": 2.84, "Cs–Se": 3.53}, "neighbours": {"Cs": "2 Se at 3.53 Å (82° apart) and 5 Te (2 at 3.98, 1 at 4.06 and 2 at 4.09 Å)", "Mg": "1 Se at 2.48 Å and 3 Te (2 at 2.84 and 1 at 2.86 Å) [MgSeTe₃ tetrahedron, angles 104 to 114°]", "Te": "3 Mg (2 at 2.84 and 1 at 2.86 Å) and 5 Cs (2 at 3.98, 1 at 4.06 and 2 at 4.09 Å)", "Se": "2 Mg at 2.48 Å (180° apart) and 4 Cs at 3.53 Å"}, "shortest_distances_of_other_pairs_Å": {"Mg–Mg": 3.51}, "lowest_mixture_of_other_formulas": [{"formula": "Cs2MgTe2", "space_group": "Ibam", "share_of_atoms": 0.357, "formation_energy_eV_per_atom": -1.29, "structure_is_from": "Alexandria"}, {"formula": "Cs2Mg3Se4", "space_group": "Ibam", "share_of_atoms": 0.321, "formation_energy_eV_per_atom": -1.533, "structure_is_by_analogy": true}, {"formula": "Cs2Mg3Te4", "space_group": "Ibam", "share_of_atoms": 0.321, "formation_energy_eV_per_atom": -1.228, "structure_is_from": "OQMD"}], "energy_above_that_mixture_meV_per_atom": 18}, "structure": {"cell": {"a": 14.62, "b": 4.616, "c": 9.047, "beta": 121.39}, "sites": [["Cs", "4i", 0.4384, 0, 0.665], ["Mg", "4i", 0.187, 0, 0.0647], ["Te", "4i", 0.1933, 0, 0.7543], ["Se", "2a", 0, 0, 0]], "relaxed_in": "r²SCAN+rVV10", "before_relaxation": {"source": "a calculated one from the Alexandria database", "space_group": "C2/m", "cell": {"a": 14.909, "b": 4.667, "c": 9.259, "beta": 121.36}, "sites": [["Cs", "4i", 0.438, 0, 0.6697], ["Mg", "4i", 0.1862, 0, 0.0622], ["Te", "4i", 0.195, 0, 0.7589], ["Se", "2a", 0, 0, 0]]}}, "notes_on_the_results": {"notes": ["Through its 3 Te and 1 Se, Mg shares edges with 2 Mg, and corners with 3 Mg (Mg–Te/Se–Mg 109 to 180°). That count leaves out Cs.", "No moments survive from a start with parallel spins.", "The band gap is direct, at Γ. The valence bands are as high at the zone-boundary point k = (1, 0, −0.5), to within 0.01 eV. Here k is in the reciprocal axes of the conventional cell."], "on_the_method": {"known_error": "On compounds with a large volume per atom in our tests, it missed measured formation enthalpies by 0.06 eV per atom and volumes by 1.7% on average. Its competing phases and elements may have used any of our builds. Put on one zero, their energies agreed within 0.13 meV per atom in nine of ten, but about one magnetic run in fifty ended in another state."}}, "run_times": {"relaxation_and_ground_state": ["The learned potential PET-MAD, first guess at the structure, which DFT may not use (7 atoms): 13 s on 4 vCPUs (AMD EPYC).", "r²SCAN+rVV10 single point, 2 runs (7 atoms): 12 s (30 k-points) and 14 s (45 k-points, spin-polarised) on 4 vCPUs (Intel Xeon).", "r²SCAN+rVV10 relaxation (7 atoms, 45 k-points, 6 steps): 33 s on 4 vCPUs (Intel Xeon).", "r²SCAN+rVV10 relaxation (7 atoms, 144 k-points, 4 steps): 11 s on 16 vCPUs (Intel Xeon).", "r²SCAN+rVV10 single point with band energies (7 atoms, 45 k-points, bands at 101 k-points): 10 s on 16 vCPUs (Intel Xeon).", "r²SCAN+rVV10 single point with band energies, 2 runs (7 atoms, 45 k-points): 10 s (bands at 10 k-points) and 12 s (bands at 21 k-points) on 4 vCPUs (Intel Xeon).", "r²SCAN+rVV10+SOC single point with band energies (7 atoms, 30 k-points, bands at 9 k-points): 5 s on 16 vCPUs (Intel Xeon).", "Together these used 13 vCPU-minutes."]}}